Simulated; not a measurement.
{"formula": "Rb5AuF8", "space_group": "I-4", "property": "Mössbauer parameters", "of": {"nucleus": "197Au"}, "method": {"name": "r²SCAN", "program": "dft", "known_error": "Those of linear gold(I) were 11 to 38% too small, and those of square-planar gold(III) up to 1.9 mm/s off, most of all where the measured one is near zero."}, "notes": ["Spin–orbit coupling is left out, which can move the gradients at and beside Au. In our tests it moved some heavy elements' by next to nothing, and Bi's in Bi₂Se₃ by over half.", "The remaining notes are on the crystal's structure and ground state.", "In our tests on compounds of Rh, Ir, Pd, Pt or Au with oxygen or a halogen, the gap in r²SCAN was typically 30 to 50% narrower than HSE06's, which may itself be too wide."], "values": {"sites": {"Au": {"isomer_shift_mm_per_s": null, "quadrupole_splitting_mm_per_s": -1.79, "Vzz_1e21_V_per_m2": -16.9, "asymmetry": 0, "Vzz_axis": "along c"}}}, "structure": {"cell": {"a": 8.106, "c": 8.699}, "sites": [["Rb", "2a", 0, 0, 0], ["Rb", "8g", 0.1323, 0.2811, 0.6059], ["Au", "2c", 0, 0.5, 0.25], ["F", "8g", 0.0275, 0.2624, 0.2578], ["F", "8g", 0.1081, 0.3121, 0.9181]], "relaxed_in": "r²SCAN", "starting_structure": "a calculated one from the Alexandria database"}, "ground_state": {"method": "r²SCAN", "program": "dft", "energy_above_hull_meV_per_atom": 44, "magnetic_order": "none"}, "notes_on_the_results": {"notes": ["The parameters are for atoms at rest. Velocities are for the γ ray of 77.3 keV. The splitting has the sign of eQVzz, for the ground level's tabulated quadrupole moment Q of +547 mb (Stone, IAEA, INDC(NDS)-0833, 2021).", "At Au the isomer shift comes out as −0.39 mm/s.", "By Löwdin's projections in the DFT code, Au's d orbitals hold 8.83 electrons, and dxy + dx²−y² − (dxz + dyz)/2 − dz² is −0.89, with z along the axis of Vzz. These counts move charge from anions to cations, so they compare only between sites with like neighbours, and to about 0.03 electron. A positive imbalance makes Vzz more positive, but uneven p orbitals, which aren't counted, often outweigh it.", "The isomer shift is against a source in Pt, from the density at the nucleus by a straight line that is fitted to the measured shifts of 12 sites. It misses those by nearly a fifth of their range, so the shift isn't given as a value."]}, "run_times": {"this_property": ["r²SCAN single point with electric field gradients (14 atoms, 192 k-points): 52 s on 4 vCPUs (Intel Xeon).", "r²SCAN single point (14 atoms, 192 k-points): 46 s on 4 vCPUs (Intel Xeon).", "Together these used 6.5 vCPU-minutes."]}}